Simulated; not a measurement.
{"formula": "GeSeS", "space_group": "P2_1/c", "property": "point defect", "of": {"defect": "interstitial H"}, "method": {"name": "DD-RSH-CAM supercell at one k-point, with the atoms held where r²SCAN+rVV10 left them after a search in PBEsol, and corrected for its size", "program": "VASP 6.6.1, with our DFT code for the band gap and the permittivities, and pydefect 0.10.1 for the correction", "known_error": "This sort of defect wasn't checked systematically, but donors' levels deeper than 0.1 eV were 0.4 eV from measured ones on average, and anion vacancies' 0.2 eV."}, "notes": ["Charges from +1 to −1 were calculated, in a supercell of 48 atoms whose images lie 11.5 Å apart. There, at one mean-value k-point, away from Γ, VASP relaxed eleven defect structures with PBEsol, and then, with r²SCAN+rVV10, the best at each charge that the defect held. A relaxation stops, often at its first step in the second functional, once it is predicted to gain under 4 meV more in the first or 8 meV in the second, and that gain is counted. One that runs out of steps may have up to 50 meV left. The size correction (after Kumagai and Oba) uses a static permittivity of 5.7 to 8.2 by axis.", "Only its likeliest places were calculated, so a lower one may have been missed. Only the nearest neighbours are listed, so longer bonds may be left out.", "The remaining notes are on the crystal's structure and ground state.", "The gap in r²SCAN+rVV10 is typically 20 to 30% too narrow, by our tests."], "structure": {"cell": {"a": 6.207, "b": 8.434, "c": 5.989, "beta": 99.86}, "sites": [["Ge", "4e", 0.1269, 0.1388, 0.1275], ["Se", "4e", 0.2529, 0.6076, 0.5073], ["S", "4e", 0.2533, 0.1385, 0.4985]], "relaxed_in": "r²SCAN+rVV10", "starting_structure": "a calculated one, made by putting other elements into a structure from the Materials Project or the Crystallography Open Database and relaxing it with the learned potential PET-OMat"}, "values": {"host_band_gap_eV": 3.2, "stable_charges": [1, -1], "transition_levels": [{"charges": "+1/-1", "above_valence_band_eV": 2.26, "below_conduction_band_eV": 0.93}]}, "ground_state": {"method": "r²SCAN+rVV10", "program": "our DFT code", "energy_above_hull_meV_per_atom": 7, "magnetic_order": "none"}, "notes_on_the_results": {"notes": ["VASP then ran DD-RSH-CAM on three of the defect's structures and on the perfect cell, with the atoms held. Those are the states that were stable in r²SCAN or might become so, and the hybrid hasn't tested any other charge. The valence-band top is the perfect cell's highest level, moved by r²SCAN's step from its k-point to the true top, and the gap of 3.2 eV is DD-RSH-CAM's by our DFT code. DD-RSH-CAM's share of exact exchange falls from 100% at short range to 18% at long range, which is the inverse of the crystal's electronic permittivity, and is half way between at 0.4 Å.", "As the Fermi level rises through the gap, the defect's charge goes from +1 to −1. (+1/−1) lies 2.26 eV above the valence-band top and 0.93 eV below the conduction-band bottom. It takes more than one electron at once (negative U), and there the charge 0 lies 0.12 eV higher.", "Counting from the valence-band top, the study from r²SCAN+rVV10's energies, in HSE06's gap of 2.6 eV, has (+1/−1) at 1.75 eV. That puts (+1/−1) 0.86 eV below HSE06's conduction-band bottom.", "At a charge of +1, it has 1 S at 1.37 Å. At a charge of −1, it has 1 S at 1.39 Å."]}, "run_times": {"this_property": ["Our DFT code, r²SCAN DFPT permittivity and Born charges with their ground state (12 atoms, 60 k-points, further k-points of its own for the field's response): 31 s on 16 vCPUs (AMD EPYC).", "Our DFT code, RPA@r²SCAN dielectric matrix at one q-point with its ground state (12 atoms, 2 k-points, 1,289 empty bands, 150 eV screening cutoff): 28 s on 16 vCPUs (AMD EPYC).", "Our DFT code, DD-RSH-CAM single point (12 atoms, 45 k-points): 2.5 min on 16 vCPUs (AMD EPYC).", "Our DFT code, DD-RSH-CAM's screened stand-in single point with band energies (12 atoms, 45 k-points, bands at 6 k-points): 4.2 min on 16 vCPUs (AMD EPYC).", "Our DFT code, r²SCAN single point, 2 runs (12 atoms): 9 s (36 k-points) and 17 s (126 k-points) on 4 vCPUs (AMD EPYC).", "Our DFT code, r²SCAN single point with band energies, 2 runs (12 atoms, 36 k-points): 8 s (bands at 56 k-points) and 12 s (bands at 95 k-points) on 16 vCPUs (AMD EPYC).", "Our DFT code, r²SCAN single point with band energies, 3 runs (12 atoms): from 13 s (36 k-points, bands at 30 k-points) to 17 s (60 k-points, bands at 4 k-points) on 4 vCPUs (AMD EPYC), summing to 46 s.", "Our DFT code, HSE06 single point with band energies (12 atoms, 45 k-points, bands at 6 k-points): 2.6 min on 16 vCPUs (AMD EPYC).", "Our DFT code, r²SCAN DFPT Γ-point phonons, permittivity and Born charges with their ground state (12 atoms, 60 k-points, further k-points of its own for the field's response): 53 s on 16 vCPUs (AMD EPYC).", "pydefect, finite-size charge corrections, 13 runs: 2 to 3 s each on 4 vCPUs (AMD EPYC), summing to 37 s.", "Its runs, timed or not, include those on the perfect crystal, and the semilocal search for the defect's structures."]}}